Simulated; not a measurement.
{"formula": "CsRbNa2I4", "space_group": "P2/m", "property": "relaxed structure and formation energy", "method": {"name": "r²SCAN+rVV10", "program": "our DFT code"}, "notes": ["A learned potential took the relaxation's first steps, and DFT finished it. No distortion of lower symmetry was looked for, except any that an order of spins or orbitals brings, so the crystal may be unstable against one.", "The values with spin–orbit coupling rest on a further run, with no atom moved. All the others leave it out. In our tests on six compounds, our DFT code and VASP differed by 0.01 eV per atom on average in the coupling's effect on the formation energy.", "The hull is built from a list of measured and predicted phases of these elements, in the same method. Most of those were relaxed by a learned potential and then loosely by DFT, which in a few left the potential's cell as it was.", "A label such as Na1 counts that element's sites, in the structure's order.", "The formation energy is relative to bcc Cs, bcc Rb, bcc Na and solid I₂.", "Our list of phases has no other structure of this formula, so none was compared.", "The gap of a halide in r²SCAN+rVV10 is typically 25 to 35% too narrow, by our tests.", "With spin–orbit coupling a gap in r²SCAN+rVV10 is usually too narrow, so it needn't be nearer the real one than the gap without."], "values": {"formation_energy_eV_per_atom": -1.575, "energy_above_hull_meV_per_atom": 39, "cohesive_energy_eV_per_atom": 2.79, "band_gap_eV": 4.19, "gap_is_direct": true, "least_direct_gap_eV": 4.19, "density_g_per_cm3": 3.84, "volume_Å3_per_atom": 41.73, "magnetic_order": "none", "formation_energy_with_spin_orbit_eV_per_atom": -1.561, "band_gap_with_spin_orbit_eV": 3.88, "least_direct_gap_with_spin_orbit_eV": 3.88, "dimensions_of_bonding": 3, "is_polar": false, "nearest_neighbours_Å": {"Na–I": 3.24, "Rb–I": 3.65, "Cs–I": 3.72}, "neighbours": {"Cs": "6 I at 3.72 Å [CsI₆ octahedron, angles 81 to 99°]", "Rb": "6 I (4 at 3.65 and 2 at 3.66 Å) [RbI₆ octahedron, angles 81 to 99°]", "Na1": "6 I at 3.31 Å [NaI₆ octahedron, angles 84 to 96°]", "Na2": "6 I at 3.24 Å [NaI₆ octahedron, angles 84 to 96°]", "I1": "3 Na (1 at 3.24 and 2 at 3.31 Å), 2 Rb at 3.65 Å and 1 Cs at 3.72 Å", "I2": "3 Na (2 at 3.24 and 1 at 3.31 Å), 1 Rb at 3.66 Å and 2 Cs at 3.72 Å"}, "lowest_mixture_of_other_formulas": [{"formula": "NaI", "space_group": "Fm-3m", "share_of_atoms": 0.5, "formation_energy_eV_per_atom": -1.472, "structure_is_from": "the Materials Project"}, {"formula": "CsI", "space_group": "Pm-3m", "share_of_atoms": 0.25, "formation_energy_eV_per_atom": -1.802, "structure_is_from": "the Materials Project"}, {"formula": "RbI", "space_group": "Fm-3m", "share_of_atoms": 0.25, "formation_energy_eV_per_atom": -1.71, "structure_is_from": "the Materials Project"}], "energy_above_that_mixture_meV_per_atom": 39}, "structure": {"cell": {"a": 8.372, "b": 4.818, "c": 8.73, "beta": 108.54}, "sites": [["Cs", "1a", 0, 0, 0], ["Rb", "1e", 0.5, 0.5, 0], ["Na", "1f", 0, 0.5, 0.5], ["Na", "1g", 0.5, 0, 0.5], ["I", "2m", 0.2433, 0, 0.7107], ["I", "2n", 0.2713, 0.5, 0.2946]], "relaxed_in": "r²SCAN+rVV10", "before_relaxation": {"source": "a calculated one from the Alexandria database", "space_group": "P2/m", "cell": {"a": 8.594, "b": 4.955, "c": 8.845, "beta": 108.97}, "sites": [["Cs", "1a", 0, 0, 0], ["Rb", "1e", 0.5, 0.5, 0], ["Na", "1f", 0, 0.5, 0.5], ["Na", "1g", 0.5, 0, 0.5], ["I", "2m", 0.2429, 0, 0.712], ["I", "2n", 0.2705, 0.5, 0.2934]]}}, "notes_on_the_results": {"notes": ["Through its 6 I, each Na shares edges with 6 Na. That count leaves out Cs and Rb.", "No moments survive from a start with parallel spins.", "The band gap is direct, at Γ."], "on_the_method": {"known_error": "On compounds with a large volume per atom in our tests, it missed measured formation enthalpies by 0.06 eV per atom and volumes by 1.7% on average. Its competing phases and elements may have used any of our builds. Put on one zero, their energies agreed within 0.13 meV per atom in nine of ten, but about one magnetic run in fifty ended in another state."}}, "run_times": {"relaxation_and_ground_state": ["The learned potential PET-MAD, first guess at the structure, which DFT may not use (8 atoms): 12 s on 4 vCPUs (AMD EPYC).", "Our DFT code, r²SCAN+rVV10 single point, 2 runs (8 atoms): 7 s (16 k-points) and 17 s (32 k-points, spin-polarised) on 4 vCPUs (Intel Xeon).", "Our DFT code, r²SCAN+rVV10 relaxation, 2 runs (8 atoms): 8 s (32 k-points, 5 steps) and 9 s (120 k-points, 2 steps) on 16 vCPUs (Intel Xeon).", "Our DFT code, r²SCAN+rVV10 single point with band energies (8 atoms, 32 k-points, bands at 88 k-points): 34 s on 16 vCPUs (Intel Xeon).", "Our DFT code, r²SCAN+rVV10 single point with band energies (8 atoms, 32 k-points, bands at 5 k-points): 12 s on 4 vCPUs (Intel Xeon).", "Our DFT code, r²SCAN+rVV10+SOC single point with band energies, 2 runs (8 atoms, 16 k-points): 11 s (with a search for the band edges over many further k-points) and 14 s (bands at 10 k-points) on 16 vCPUs (Intel Xeon).", "Together these used 23 vCPU-minutes."]}}